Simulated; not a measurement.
{"film": "amorphous In–Si–Zn oxide (In:Si:Zn = 3:1:2)", "atoms_in_a_cell": {"In": 30, "Si": 10, "Zn": 20, "O": 85}, "method": "Plane-wave PAW calculations in our DFT code, on periodic amorphous cells of 52 to 72 metal atoms, which a learned potential quenched and r²SCAN relaxed. The other methods are single points there, and the nuclei are at rest. DD-PBE0 has 1/ε∞ of exact exchange, and HISS is a double range-separated hybrid. DD-RSH-CAM has Thomas and Fermi's range here, counting any filled outer d shells, which isn't fitted to ε(q) as the published method's is. In the gaps that share is 0.282 and that range 1.27 Å⁻¹, while for ε∞ DD-PBE0's share is 1.11 over r²SCAN's ε∞ of the cell. The structures are from the one k-point (¼, ¼, ¼), and the levels and masses from a 2×2×2 mesh that includes Γ. Permittivities are by perturbation theory, with the field on a shifted 2×2×2 mesh in r²SCAN, and at that one k-point in DD-PBE0, which lowered a hybrid's ε∞ by 1% in a cell of InGaZnO₄. The middle of the smooth cutoff is at 540 eV, or 510 in the hybrids and 570 in TASK, and the ageing's trials were at 330.", "film's_making": "The film is modelled by 6 cubic and periodic cells of 145 atoms, with no surface and no hydrogen of their own. They're fully oxidised (In at +3, Si at +4, Zn at +2), so no cation dopes them, and they have no carriers. A learned potential cooled each from a melt, at 30 K/ps from 1,900 to 700 K, at no pressure. Its cations began mixed at random, and cells so small can't show whether they would separate. r²SCAN relaxed the cells to zero pressure, though a cube keeps a shear stress, mostly of 1 to 2 GPa, and aged them: it put a vacancy (neutral, and +2) or a proton at each O, or a hydride beside each metal atom, relaxed, undid that and relaxed again, and kept forms that were over 0.04 eV lower with no O–O or metal–metal bond. A wider search can still find lower ones. A sputtered or ALD film isn't made so, and its structure may differ.", "definitions": "The gap is from the highest filled level to the lowest empty one. The former is a localised tail state, so it isn't a Tauc gap. An edge's zero is the electrostatic potential within 0.5 Å of the O nuclei, less the free atom's, as a mean. It depends on the PAW datasets, so only changes between films in one method mean anything. Those aren't band offsets, since the zero moves with O's neighbours, as a core level does. The mass is the mean of three at the conduction band's minimum, with no carriers. The ions' part is harmonic and at fixed strain, and one soft mode can raise it greatly, so a film's is its cells' median. A metal atom is bonded to each O within 2.65 Å for In, 2.15 Å for Si and 2.5 Å for Zn. The number of atoms that a state is spread over is the inverse of the sum of their shares' squares. Bragg strength is the mean of the three largest |⟨exp(ik·r)⟩|², and crystal-like atoms are counted by Steinhardt's q₆, each for the more ordered of the cations and the anions. A cell that passed 0.35 or 25% was dropped.", "known_errors": "The following tests are of the same methods in amorphous In–Ga–Zn oxides, and not in this film. In one cell of InGaZnO₄, Γ alone gave gaps within 0.05 eV (1.1%) of this mesh's in r²SCAN, TASK, HSE06, PBE0, DD-RSH-CAM and G₀W₀, and finer meshes raised r²SCAN's ε∞ by 0.4%. G₀W₀'s gap there, at Γ, was 21% wider from HSE06 than from r²SCAN. Before any ageing, eight cells of InGaZnO₄ that were three times as large had mean gaps at Γ 11 ± 4% narrower in r²SCAN and 7 ± 2% in HSE06 than eight of 168 atoms (with standard errors). So the gap isn't converged in size, probably since a larger cell holds a deeper tail state. In r²SCAN those cells were 1.3 ± 0.8% denser, and their mean bonds 0.1 to 0.2% longer. For ten cells drawn at random across the films, r²SCAN in VASP (at 600 eV, with its own PAW datasets) gave gaps at Γ 1.2 to 2.7% narrower than our DFT code's, and pressures of 0.8 to 1.1 GPa, which our DFT code's stiffnesses turn into 0.8 to 1.2% more volume. With harder datasets, at 750 eV and Γ alone, one of them had −0.6 GPa.", "lab_check": "Measured amorphous oxides with Sn, Si or Mg were compared with the nearest of our films, or with a mean of two. Films with W, Al, Hf or any other added cation weren't checked, nor were any masses, edges or permittivities. Four densities, of In–Si and In–Sn oxides, were 7.2% off in r²SCAN (root mean square), and their changes by 60% of the measured ones, which misses our bars of 5 and 50%. In–Si's three were 5 to 9% too high and In–Sn's 4% too low, but they were measured in different ways. With no bar set, ours were 16 and 21% denser than an ALD Sn–Zn oxide and SnO₂ from solution. The peaks of nine In–O, Sn–O and Zn–O bond lengths were 0.8% off (root mean square), within our bar of 2%. Against six measured gaps of oxides with Sn or Mg, HSE06's were 17 to 45% too narrow (31% on average), which misses our bar of 15%, r²SCAN's 63% and TASK's 36%, while DD-RSH-CAM's were on average 18% too wide. HISS's and DD-PBE0's were 12 and 15% off, either way (root mean squares). No method gave the changes from film to film better than guessing none, though the papers' ways of reading a gap differ by about as much as their films do. A measured gap is an extrapolated onset, which leaves out the tail states that set these.", "cell": 1, "structure_in_r²SCAN": {"cube's_side_Å": 12.1842, "positions_Å": ["In 0.325 0.900 11.228", "In 6.614 2.042 11.924", "In 6.576 6.356 7.051", "In 3.191 7.260 4.796", "In 2.096 3.912 9.414", "In 0.550 10.873 2.872", "In 7.929 5.683 0.644", "In 8.312 9.339 1.855", "In 5.967 11.362 1.308", "In 3.628 6.727 8.751", "In 8.791 5.305 9.432", "In 8.542 11.712 10.767", "In 11.333 4.454 11.556", "In 5.628 4.512 10.155", "In 11.389 7.387 1.000", "In 3.817 3.803 6.489", "In 9.233 8.244 10.877", "In 9.125 6.464 4.063", "In 11.427 10.498 9.274", "In 2.447 8.461 11.139", "In 1.274 9.380 6.645", "In 4.568 9.470 6.861", "In 1.938 3.808 0.778", "In 10.809 11.669 5.360", "In 11.169 10.575 0.265", "In 5.678 5.426 4.263", "In 7.849 8.970 5.399", "In 12.013 6.905 9.597", "In 3.341 1.316 2.580", "In 11.977 7.913 4.309", "Si 2.888 10.913 0.589", "Si 1.750 0.990 5.484", "Si 5.236 7.794 1.797", "Si 5.968 2.565 3.025", "Si 9.039 4.022 6.403", "Si 9.542 2.432 0.219", "Si 4.514 1.630 9.052", "Si 7.863 1.597 5.283", "Si 11.393 3.948 8.241", "Si 2.443 7.035 1.629", "Zn 6.448 11.914 7.528", "Zn 6.062 7.438 10.815", "Zn 5.315 10.201 10.493", "Zn 6.279 11.459 4.259", "Zn 9.144 0.302 2.834", "Zn 7.544 2.143 8.513", "Zn 0.988 5.604 6.450", "Zn 11.907 1.582 2.301", "Zn 9.151 11.337 7.698", "Zn 7.419 9.275 8.767", "Zn 2.138 3.832 4.038", "Zn 3.489 1.640 11.556", "Zn 3.438 10.587 3.800", "Zn 11.525 3.000 5.106", "Zn 11.850 4.797 3.000", "Zn 9.101 3.468 3.018", "Zn 0.270 0.969 7.828", "Zn 2.539 11.560 8.659", "Zn 4.832 4.680 1.054", "Zn 10.087 7.897 7.324", "O 0.401 2.853 8.363", "O 3.140 9.382 5.187", "O 6.559 12.064 11.594", "O 9.116 7.712 0.784", "O 4.670 2.210 3.889", "O 5.060 2.364 10.443", "O 1.275 7.419 5.796", "O 0.178 0.051 1.037", "O 10.371 7.352 5.550", "O 11.019 3.031 3.220", "O 11.097 6.605 2.954", "O 9.100 1.905 1.692", "O 4.343 8.292 10.302", "O 3.487 2.679 8.350", "O 2.433 10.379 2.084", "O 11.051 11.856 7.486", "O 3.803 0.337 9.708", "O 1.736 2.494 11.163", "O 6.154 9.136 1.771", "O 5.800 6.296 8.994", "O 3.826 2.914 0.891", "O 11.159 2.328 12.125", "O 1.835 10.364 11.671", "O 6.387 4.154 12.105", "O 8.449 5.225 2.543", "O 6.812 0.473 5.718", "O 10.841 6.482 11.407", "O 11.034 12.034 3.282", "O 0.206 4.844 1.153", "O 7.614 11.290 2.752", "O 10.405 3.963 9.528", "O 3.707 8.032 1.209", "O 7.172 6.704 5.037", "O 1.964 0.136 6.838", "O 8.607 1.665 11.320", "O 4.759 11.708 3.018", "O 8.500 5.212 7.324", "O 11.809 8.934 7.915", "O 4.389 10.505 0.081", "O 0.830 12.050 9.445", "O 1.773 7.571 9.416", "O 5.908 6.671 0.808", "O 6.047 10.001 5.496", "O 4.461 7.363 6.764", "O 2.569 5.137 7.590", "O 3.666 5.098 10.255", "O 8.075 2.669 6.530", "O 9.287 1.038 4.809", "O 1.356 7.433 0.478", "O 1.605 2.593 2.573", "O 9.071 10.587 0.360", "O 1.836 7.340 3.103", "O 7.330 2.440 3.969", "O 7.089 9.110 10.685", "O 11.322 9.067 10.950", "O 10.502 3.418 6.927", "O 10.757 11.910 10.807", "O 7.393 3.733 9.439", "O 9.899 7.145 9.091", "O 4.932 7.211 3.306", "O 11.853 5.455 7.865", "O 0.502 4.589 4.837", "O 6.142 1.587 1.730", "O 2.118 0.138 4.098", "O 0.152 9.985 4.848", "O 2.813 9.825 7.948", "O 3.494 5.119 4.677", "O 5.717 4.555 6.217", "O 2.961 0.355 0.722", "O 7.822 6.426 10.878", "O 3.048 5.522 1.474", "O 2.489 2.446 5.502", "O 7.830 8.115 7.332", "O 5.758 10.366 8.445", "O 0.112 1.258 5.507", "O 5.696 1.448 8.004", "O 0.718 5.053 10.384", "O 8.778 8.530 3.637", "O 9.284 4.408 4.886", "O 9.184 10.474 6.014", "O 5.900 4.155 2.662", "O 8.046 0.314 8.733", "O 9.314 4.046 0.081", "O 9.193 10.116 9.346", "O 11.605 9.320 1.916"], "greatest_shear_stress_from_being_held_cubic_GPa": 1.3}, "network_in_r²SCAN": {"percent_of_atoms_by_their_number_of_bonds": {"In": {"5": 50, "6": 43, "7": 7}, "Si": {"4": 100}, "Zn": {"4": 70, "5": 30}, "O": {"2": 2, "3": 52, "4": 45, "5": 1}}, "bonds'_quartiles_Å": {"In–O": [2.113, 2.167, 2.242], "Si–O": [1.622, 1.633, 1.652], "Zn–O": [1.944, 1.993, 2.057]}, "percent_of_linked_polyhedra_that_share": {"a corner": 78, "an edge": 21, "a face": 0}, "radius_of_a_cell's_widest_void_to_the_nuclei_Å": 2.6, "Bragg_strength": 0.21, "percent_of_crystal-like_atoms": 6, "mean_Bader_charges_e": {"In": 1.95, "Si": 3.31, "Zn": 1.32, "O": -1.39}}, "edge_states_in_HSE06": {"highest_filled": {"atoms_that_it_is_spread_over": 24, "percent_on": {"In": 3, "Si": 0, "Zn": 10, "O": 87}}, "lowest_empty": {"atoms_that_it_is_spread_over": 121, "percent_on": {"In": 32, "Si": 2, "Zn": 14, "O": 52}}}, "warnings_on_these_values": ["permittivities: soft_polar_mode", "DD-PBE0's ε∞: coarse_field_mesh"], "values": {"gap, in eV": {"r²SCAN": 1.55, "TASK": 2.47, "HSE06": 2.65, "HISS": 3.57, "DD-PBE0": 3.65, "DD-RSH-CAM": 4.36}, "valence edge against a reference at the O atoms, in eV": {"r²SCAN": -10.2, "TASK": -10.69, "HSE06": -11.02, "HISS": -12.02, "DD-PBE0": -11.66, "DD-RSH-CAM": -12.38}, "conduction edge against a reference at the O atoms, in eV": {"r²SCAN": -8.65, "TASK": -8.21, "HSE06": -8.37, "HISS": -8.45, "DD-PBE0": -8.0, "DD-RSH-CAM": -8.02}, "electron's effective mass, in m₀": {"r²SCAN": 0.261, "TASK": 0.313, "HSE06": 0.28}, "optical permittivity ε∞": {"r²SCAN": 3.98, "DD-PBE0": 3.58}, "ions' part of the static permittivity": {"r²SCAN": 9.7}, "density, in g/cm³": {"r²SCAN": 5.87}, "mean In–O bond, in Å": {"r²SCAN": 2.188}, "mean Si–O bond, in Å": {"r²SCAN": 1.634}, "mean Zn–O bond, in Å": {"r²SCAN": 2.025}, "mean number of bonds of In": {"r²SCAN": 5.57}, "mean number of bonds of Si": {"r²SCAN": 4.0}, "mean number of bonds of Zn": {"r²SCAN": 4.3}, "mean number of bonds of O": {"r²SCAN": 3.45}}, "ageing_in_r²SCAN": {"trials": 315, "distinct_lower_forms_found,_summed_over_their_rounds": 0, "lower_forms_taken": 0, "each_cell's_fall_in_energy_eV": [0.0], "like_trials_afterwards_at_random_sites": 24, "falls_of_over_0.04_eV_in_those": []}, "note_on_the_runs": "A run of the ageing, or of its test, holds up to about 50 relaxations, of which only the longest gives the steps and atoms below. A figure in a warning there is one run's.", "run_times": ["anneals by molecular dynamics, and relaxations with a learned potential, and not DFT, 3 runs (145 atoms): 80 to 894 s each on one shared H100.", "r²SCAN relaxation of the atoms and the volume, in our DFT code (145 atoms): 54 s on 16 vCPUs (AMD EPYC).", "rough r²SCAN relaxations that age the cell, in our DFT code, 105 runs (144 to 146 atoms): 169 to 1,635 s each on 8 vCPUs (AMD EPYC, Intel Xeon).", "permittivities by perturbation theory, in r²SCAN and then DD-PBE0, in our DFT code (145 atoms): 67 s on one H100.", "single points in r²SCAN, TASK, HSE06, HISS, DD-PBE0, DD-RSH-CAM, with the search for lower states, in our DFT code (145 atoms): 136 s on one H100.", "effective masses by perturbation theory, in r²SCAN, TASK and HSE06, in our DFT code (145 atoms): 19 s on one H100.", "r²SCAN relaxations that test the cell's ageing, in our DFT code (144 atoms): 1,530 s on 16 vCPUs (AMD EPYC)."]}